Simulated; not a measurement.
{"formula": "KSrAsO4", "space_group": "P2_12_12_1", "property": "refractive index and optical absorption", "method": {"name": "r²SCAN by independent particles, moved to HSE06's gap, without excitons, local fields, phonons or spin–orbit coupling", "program": "dft", "known_error": "In our tests on 54 crystals with direct gaps over 1.2 eV, it missed the refractive index measured below the gap by 3% on average, while Abbe numbers were about a quarter too high, and absorption near the edge was often only half the measured."}, "notes": ["The remaining notes are on the crystal's structure and ground state.", "The gap in r²SCAN is typically 20 to 30% too narrow, by our tests."], "structure": {"cell": {"a": 5.811, "b": 7.455, "c": 9.893}, "sites": [["K", "4a", 0.0135, 0.0892, 0.4211], ["Sr", "4a", 0.0192, 0.2493, 0.7989], ["As", "4a", 0.0162, 0.5261, 0.4166], ["O", "4a", 0.005, 0.4293, 0.5718], ["O", "4a", 0.0714, 0.7463, 0.4379], ["O", "4a", 0.233, 0.9863, 0.1669], ["O", "4a", 0.2411, 0.4437, 0.3272]], "relaxed_in": "r²SCAN", "starting_structure": "a guess, made by putting other elements into another crystal's structure, and relaxing or resizing it with learned potentials"}, "values": {"refractive_index_at_long_wavelengths": 1.68, "electronic_permittivity": 2.83, "refractive_index_at_589_nm": 1.7, "birefringence_at_long_wavelengths": 0.004, "birefringence_at_589_nm": 0.004, "abbe_number": 58, "onset_of_direct_absorption_at_1_per_μm_eV": 6.59, "onset_above_band_gap_eV": 0.59, "onset_of_direct_absorption_at_10_per_μm_eV": 7.03, "direct_absorption_at_589_nm_per_μm": 0, "efficiency_of_an_ideal_solar_cell_0.5_μm_thick_by_direct_absorption_percent": 0.0}, "ground_state": {"method": "r²SCAN", "program": "dft", "energy_above_hull_meV_per_atom": 0, "magnetic_order": "none"}, "notes_on_the_results": {"notes": ["Every transition is moved up by 1.13 eV, which makes the least direct gap 6.01 eV, as in HSE06. That is also its band gap, to within 0.02 eV.", "The transition across r²SCAN's least direct gap, at Γ, is forbidden or nearly so: its Kane energy 2|p|²/m is under 0.01 eV. The first transition at that point whose mean Kane energy is 1 eV or more lies 0.62 eV higher.", "Direct absorption that is under 1 per μm, but can still matter in a thick piece, begins at the least direct gap of 6.01 eV.", "Some polarisation reaches 1 per μm at 6.30 eV, and at 6.63 eV all of them do, a spread of 0.33 eV. By axis, it is first reached at 6.30 eV along a, 6.63 eV along b and 6.60 eV along c.", "Up to 13 eV, the mean ε₂, smoothed by 0.1 eV, has peaks of 4.0 at 8.9 eV, 3.0 at 10.3 eV and 3.2 at 11.6 eV.", "The onsets share the error of HSE06's gap. In our tests on crystals other than halides to which it gave 4 to 6 eV, HSE06 missed 14 measured band gaps by 0.4 eV on average, nearly always too narrow, and 28 edges of absorption by as much, either way."]}, "run_times": {"this_property": ["HSE06 single point with band energies (28 atoms, 18 k-points, bands at 7 k-points): 37 s on 16 vCPUs (AMD EPYC).", "r²SCAN single point with independent-particle optics (28 atoms, 54 k-points, 225 bands, k·p interpolation between the k-points): 3.9 min on 4 vCPUs (Intel Xeon).", "r²SCAN single point with independent-particle optics (28 atoms, 54 k-points, 1 k-point for the optics, 75 empty bands): 1.9 min on 4 vCPUs (Intel Xeon).", "Together these used 33 vCPU-minutes."]}}